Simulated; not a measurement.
{"formula": "BaCaMg17", "space_group": "R3m", "property": "relaxed structure and formation energy", "method": {"name": "r²SCAN", "program": "dft", "known_error": "On alloys and other crystals with few anions or none in our tests, it missed measured formation enthalpies by 0.05 eV per atom and volumes by 1.5% on average. Its competing phases and elements may have used any of our builds. Put on one zero, their energies agreed within 0.13 meV per atom in nine of ten, but about one magnetic run in fifty ended in another state."}, "notes": ["A learned potential took the relaxation's first steps, and DFT finished it. No distortion of lower symmetry was looked for, except any that an order of spins or orbitals brings, so the crystal may be unstable against one.", "The hull is built from a list of measured and predicted phases of these elements, in the same method. Most of those were relaxed by a learned potential and then loosely by DFT, which in a few left the potential's cell as it was.", "The states at the Fermi level are averaged over about 0.1 eV.", "A label such as Mg1 counts that element's sites, in the structure's order.", "The formation energy is relative to bcc Ba, fcc Ca and hcp Mg.", "Our list of phases has no other structure of this formula, so none was compared."], "values": {"formation_energy_eV_per_atom": -0.045, "energy_above_hull_meV_per_atom": 11, "cohesive_energy_eV_per_atom": 1.79, "band_gap_eV": 0.0, "states_at_fermi_level_per_eV_per_atom": 0.48, "unenhanced_sommerfeld_coefficient_mJ_per_K2_per_mol_of_atoms": 1.13, "density_g_per_cm3": 2.0, "volume_Å3_per_atom": 25.8, "magnetic_order": "none", "dimensions_of_bonding": 3, "is_polar": true, "nearest_neighbours_Å": {"Mg–Mg": 3.02, "Ca–Mg": 3.62, "Ba–Mg": 3.73}, "neighbours": {"Ba": "19 Mg at 3.73 to 4.01 Å", "Ca": "19 Mg at 3.62 to 4.12 Å", "Mg1": "13 Mg at 3.03 to 3.47 Å and 1 Ca at 3.62 Å", "Mg2": "13 Mg at 3.03 to 3.45 Å and 1 Ba at 3.73 Å", "Mg3": "9 Mg at 3.04 to 3.25 Å, 1 Ba at 3.81 Å and 1 Ca at 3.83 Å", "Mg4": "10 Mg at 3.02 to 3.22 Å, 1 Ba at 4.00 Å and 1 Ca at 4.02 Å [icosahedron]", "Mg5": "9 Mg at 3.05 to 3.35 Å, 1 Ca at 3.77 Å and 2 Ba at 3.94 and 4.01 Å [distorted icosahedron]", "Mg6": "10 Mg at 3.02 to 3.47 Å, 1 Ca at 3.69 Å and 1 Ba at 3.73 Å"}, "lowest_mixture_of_other_formulas": [{"formula": "BaMg11", "space_group": "I4_1/amd", "share_of_atoms": 0.632, "formation_energy_eV_per_atom": -0.057, "structure_is_from": "Alexandria"}, {"formula": "Mg", "share_of_atoms": 0.21}, {"formula": "CaMg2", "space_group": "P6_3/mmc", "share_of_atoms": 0.158, "formation_energy_eV_per_atom": -0.131, "structure_is_from": "the Materials Project"}], "energy_above_that_mixture_meV_per_atom": 11}, "structure": {"cell": {"a": 10.503, "c": 15.395}, "sites": [["Ba", "3a", 0, 0, 0.0002], ["Ca", "3a", 0, 0, 0.326], ["Mg", "3a", 0, 0, 0.5611], ["Mg", "3a", 0, 0, 0.758], ["Mg", "9b", 0.1683, 0.8317, 0.1472], ["Mg", "9b", 0.1681, 0.8319, 0.4955], ["Mg", "9b", 0.17, 0.83, 0.8417], ["Mg", "18c", 0.0387, 0.3695, 0.328]], "relaxed_in": "r²SCAN", "before_relaxation": {"source": "a calculated one from the Alexandria database", "space_group": "R3m", "cell": {"a": 10.528, "c": 15.425}, "sites": [["Ba", "3a", 0, 0, 0], ["Ca", "3a", 0, 0, 0.3269], ["Mg", "3a", 0, 0, 0.5607], ["Mg", "3a", 0, 0, 0.7589], ["Mg", "9b", 0.1685, 0.8315, 0.1467], ["Mg", "9b", 0.1681, 0.8319, 0.4956], ["Mg", "9b", 0.1705, 0.8295, 0.8417], ["Mg", "18c", 0.0377, 0.3685, 0.3279]]}}, "notes_on_the_results": {"notes": ["The relaxed crystal is itself among the listed phases, one from Alexandria.", "No moments survive from a start with parallel spins."]}, "run_times": {"relaxation_and_ground_state": ["The learned potential PET-MAD, first guess at the structure, which DFT may not use (19 atoms): 10 s on 4 vCPUs (AMD EPYC).", "r²SCAN single point, 2 runs (19 atoms): 19 s (80 k-points, light settings) and 42 s (3×3×3 k-mesh, spin-polarised) on 4 vCPUs (AMD EPYC).", "r²SCAN single point, 2 runs (19 atoms): 14 s (80 k-points, spin-polarised, light settings) and 16 s (200 k-points) on 16 vCPUs (AMD EPYC).", "r²SCAN relaxation (19 atoms, 108 k-points, 5 steps): 19 s on 16 vCPUs (AMD EPYC).", "r²SCAN single point with band energies (19 atoms, 108 k-points, bands at 69 k-points): 28 s on 16 vCPUs (AMD EPYC).", "Together these used 25 vCPU-minutes."]}}